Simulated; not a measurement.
{"film": "amorphous CaMgSi₂O₆", "guest": "Rb", "method": "Plane-wave PAW DFT in our DFT code, at Γ, in fixed periodic cells with one added atom of the guest. Many starts were proposed by a learned potential, and r²SCAN found every structure here, with a cutoff of 330 eV, coarse grids and a held total spin. Energies are single points at those structures, with a free spin and the program's search for lower electronic states, in r²SCAN, r²SCAN+rVV10 and PBEsol at 570 eV, and in HSE06 and DD-PBE0 at 510 eV. (The cutoffs are smooth, and the program's warnings quote their upper ends, 10% higher.) Another method may prefer another site, spin or path than r²SCAN's. DD-PBE0 is PBE0 with 1/ε∞ of exact exchange, here 0.38. A full shell with a wide gap was tested for a magnetic state only in r²SCAN. There is no spin–orbit coupling, and no thermal or zero-point term. A cell's highest filled and lowest empty Kohn–Sham levels are given where they lie at the guest, shifted for its images, which can put them outside the gap.", "cells": "The film is modelled by 6 periodic cells, with no surface, which were chosen from 8 for a low energy, a wide gap and few dangling bonds. First the learned potential PET-MAD-S 1.6 quenched them from the melt at a median rate of about 70 K/ps, with springs to keep hot anions from pairing. r²SCAN, in an earlier build of our DFT code, then aged each by keeping whichever of over 100 local disturbances lowered it, and r²SCAN+rVV10 relaxed it to zero stress. This record uses 2 of them.", "check_against_measurements": "We found no measured energy of solution or charge level to check these against. Ten ions' bonds in silica, two silicate glasses and As₂Se₃ were a mean of 3.7% from those in X-ray absorption, and mostly too long, which missed our mark of 3%. The measured ions have compensating charges nearby, which these lack, and six are in a glass of another composition.", "known_errors": "Cells scatter by a median 0.14 eV, and in 10 trials another seed's first search moved the stablest energy by a mean of 0.15 eV (each about 6% of a typical one), and at worst by 0.65 eV. In cells four times as large, 9 energies at charge +1 moved by a mean of 0.02 eV (about 1%), 16 at +2 by 0.10 eV (2%), and 10 at higher charges by 0.25 eV (5%), and at worst by 0.53 eV. About a tenth of charged sites have a potential that is centred away from the guest, and can be further off. VASP's r²SCAN, at the same structures, differed from 21 energies of solution by a mean of 0.04 eV (1.5%). A search twice as hard found a site over 0.1 eV lower for 16 of 81 charges, and ended that much higher for 3. Real films have rarer and deeper sites, and other defects, than a few small cells do, and their density may differ.", "film_alone": {"atoms_in_a_cell": {"Ca": 11, "Mg": 11, "O": 66, "Si": 22}, "density_g_per_cm3": 2.88, "r²SCAN_permittivity_at_Γ_as_a_median_of_three_cells": {"static": 7.91, "optical": 2.63}, "gap_at_Γ_eV": {"r²SCAN": 4.8, "r²SCAN+rVV10": 4.7, "PBEsol": 4.13, "HSE06": 5.9, "DD-PBE0": 7.95}}, "definitions": "An energy of solution is that of moving one atom from its own crystal (bcc Rb, relaxed in each semilocal method on a dense mesh), or from the vacuum, to the lowest site found in a cell. Any electrons go to or from the middle of that method's gap. A real contact sets another Fermi level, and each eV higher adds the charge × 1 eV, so a negative energy needn't mean that the metal dissolves. A charge is the whole cell's, and needn't be the guest's oxidation state. Its images are corrected by Kumagai and Oba's scheme. Charges from 0 to +1 were tried. A learned potential relaxed over 100 starts in a cell, in its voids and its bonds, and at each charge r²SCAN relaxed the lowest few and some others. The guest replaces no atom, so a slow reaction with the film could end lower. A charge has values only if r²SCAN leaves no loose electron, hole or spin in the film in at least half of the cells, though the film's own bonds may take up or give a pair of electrons. A level under 0 or over the gap lies in a band. Two of the film's atoms count as bonded up to 0.33 Å over their covalent radii's sum, unless both are Si, Ge, B or P and they share two or more N, O or C neighbours. A bond is listed as broken or made only if their distance also changes by over 0.5 Å, and a metal's contacts with metals, Si or Ge aren't listed.", "stablest_charge_at_mid-gap": {"r²SCAN": "+1", "r²SCAN+rVV10": "+1", "PBEsol": "+1", "HSE06": "+1", "DD-PBE0": "+1"}, "its_mean_energy_of_solution_eV": {"from_its_crystal": {"r²SCAN+rVV10": -1.73, "PBEsol": -1.35}, "from_the_free_atom": {"r²SCAN+rVV10": -2.55, "PBEsol": -2.18, "HSE06": -2.05, "DD-PBE0": -2.4}}, "references'_moments_μB": {"the_free_atom": 1.0}, "methods_agree_on": {"the_sign_from_its_crystal": true, "the_sign_from_the_free_atom": true}, "by_charge": {"+1": {"mean_from_its_crystal_eV": {"r²SCAN+rVV10": -1.73, "PBEsol": -1.35}, "mean_from_the_free_atom_eV": {"r²SCAN+rVV10": -2.55, "PBEsol": -2.18, "HSE06": -2.05, "DD-PBE0": -2.4}, "r²SCAN_lowest_sites": {"cell 1": {"from_its_crystal_eV": -1.89, "charge_correction_in_that_eV": 0.2, "film's_bonds_changed": {"broken": {"Ca–O": 5, "Mg–O": 2}, "made": {"Ca–O": 5, "Mg–O": 1}}, "neighbours_Å": "O 2.69, O 2.73, O 2.75, O 2.80, O 2.81, O 2.99, O 3.09, O 3.17, Ca 3.27", "guest's_Bader_charge_e": 0.85, "cell's_moment_μB": 0, "atoms_within_3.6_Å_of_the_guest_xyz": "O -0.09 0.75 -2.58; O -2.41 1.24 -0.28; O 0.06 0.71 2.65; O 1.91 -1.81 -0.96; O 0.71 -2.28 1.49; O 1.11 2.62 -0.92; O -1.44 -2.72 -0.27; O 3.16 0.11 0.25; Ca -2.06 1.52 2.04; Si 0.58 2.20 -2.37; Si 1.84 -2.77 0.42; Mg 0.65 -1.17 3.09; Si 3.27 -0.82 -1.08"}, "cell 2": {"charge_correction_in_that_eV": 0.22, "film's_bonds_changed": {"broken": {"Ca–O": 5, "Mg–O": 3, "Si–O": 1}, "made": {"Ca–O": 4, "Mg–O": 2, "Si–O": 1}}, "neighbours_Å": "O 2.66, O 2.71, O 2.72, O 2.79, O 2.82, O 2.84, O 2.87, Mg 2.91, O 2.91, Mg 3.02", "guest's_Bader_charge_e": 0.83, "cell's_moment_μB": 0, "atoms_within_3.6_Å_of_the_guest_xyz": "O -0.89 2.41 0.71; O -1.71 -2.08 0.31; O -1.94 -0.10 1.90; O -1.36 0.29 -2.41; O 2.01 -0.38 -1.94; O 0.56 2.30 -1.56; O 0.26 -1.49 2.44; Mg 0.53 0.61 -2.80; O 2.45 -1.31 0.88; Mg 1.95 -2.10 -0.93; Si 0.21 3.14 -0.21; Si -0.85 -0.45 3.08; Si -2.83 -1.29 1.17; O 0.61 -3.36 -0.20; Si 1.93 -1.59 2.37"}}}}, "charges_with_no_value": {"0": "In r²SCAN an electron lies in the film, away from the guest, in most or all of the cells."}, "run_times": ["the guest's starting places, by geometry alone, 2 runs: 10 to 16 s each on 4 vCPUs (AMD EPYC 9755).", "relaxations with a learned potential, and not DFT, 8 runs (111 atoms): 4 to 21 s each on one shared H100.", "relaxations at each charge, in r²SCAN at the searches' cutoff, in our DFT code, 2 runs (111 atoms): 43 to 54 s each on one H100.", "single points in r²SCAN, then r²SCAN+rVV10, then PBEsol, with the search for lower states, in our DFT code, 4 runs (110 to 111 atoms): 50 to 120 s each on 8 vCPUs (AMD EPYC, AMD EPYC 9755, Intel Xeon).", "single points in HSE06, then DD-PBE0, with the search for lower states, in our DFT code, 2 runs (110 atoms): 20 to 23 s each on one H200.", "single points in HSE06, then DD-PBE0, with the search for lower states, in our DFT code, 2 runs (111 atoms): 15 to 17 s each on one H100.", "relaxations of the film with the guest taken out, in r²SCAN at the searches' cutoff, in our DFT code, 2 runs (110 atoms): 64 to 70 s each on 4 vCPUs (AMD EPYC 9755).", "single points in r²SCAN, with the search for lower states, in our DFT code, 2 runs (110 atoms): 61 to 67 s each on 8 vCPUs (AMD EPYC 9755).", "the free atom in r²SCAN, in our DFT code (1 atoms): 24 s on 8 vCPUs (AMD EPYC).", "the free atom in r²SCAN+rVV10, in our DFT code (1 atoms): 31 s on 8 vCPUs (AMD EPYC).", "the free atom in PBEsol, in our DFT code (1 atoms): 10 s on 8 vCPUs (AMD EPYC).", "the free atom in HSE06, in our DFT code (1 atoms): 27 s on 8 vCPUs (AMD EPYC).", "the free atom in DD-PBE0, in our DFT code (1 atoms): 87 s on 8 vCPUs (AMD EPYC 9755).", "the guest's own crystal, relaxed in r²SCAN, in our DFT code (1 atoms): 12 s on 8 vCPUs (AMD EPYC).", "the guest's own crystal, relaxed in r²SCAN+rVV10, in our DFT code (1 atoms): 15 s on 8 vCPUs (AMD EPYC).", "the guest's own crystal, relaxed in PBEsol, in our DFT code (1 atoms): 9 s on 8 vCPUs (AMD EPYC)."]}